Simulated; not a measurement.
{"formula": "La2Y2Co", "space_group": "C2/m", "property": "magnetic ground state among collinear orders", "method": {"name": "r²SCAN", "program": "dft", "known_error": "On metals of V to Ni other than oxides and halides in our tests, it told rightly whether a magnet has a net moment or is an antiferromagnet in 82 of 96, made strong magnets' net moments 14% too large on average, and gave moments to 13 of 22 that have no magnetic order. Its competing phases and elements may have used any of our builds. Put on one zero, their energies agreed within 0.13 meV per atom in nine of ten, but about one magnetic run in fifty ended in another state."}, "notes": ["The moments are spins alone, and a site's is that within a sphere whose radius is about 0.4 of its atom's shortest bond.", "A label such as Y1 counts that element's sites, in the structure's order.", "r²SCAN puts the magnetic metals Cr, Fe and Co too low in energy beside many of their compounds, so one that has been made can seem unstable, most of all where that element is among its competing phases."], "caution": "Some of these results are doubtful; see the notes after them.", "structure": {"cell": {"a": 24.334, "b": 4.103, "c": 6.194, "beta": 89.3}, "sites": [["La", "4i", 0.0532, 0, 0.2597], ["La", "4i", 0.3107, 0, 0.5582], ["Y", "4i", 0.1876, 0, 0.9585], ["Y", "4i", 0.4291, 0, 0.2332], ["Co", "4i", 0.1277, 0, 0.5901]], "relaxed_in": "r²SCAN", "starting_structure": "a calculated one from the Alexandria database"}, "values": {"magnetic_order": "ferromagnetic", "kind_of_order_is_decided_in_this_method": true, "net_moment_μB_per_formula_unit": 0.37, "magnetisation_T": 0.028, "site_moments_μB": {"Y1": 0.11, "Co": 0.1}, "spin_polarisation_at_fermi_level_percent": -4, "list_of_orders": [{"order": "parallel spins", "energy_meV_per_magnetic_atom": 0}, {"order": "no moments", "energy_meV_per_magnetic_atom": 9.2}]}, "ground_state": {"method": "r²SCAN", "program": "dft", "energy_above_hull_meV_per_atom": 75}, "notes_on_the_results": {"notes": ["By their coarse meshes of k-points, the list's energies can be several meV off.", "The polarisation is averaged over about 0.1 eV, and is negative since it favours the minority spin.", "DFT often gives a metal weak moments that the real one lacks, so this one's may not be real.", "This is the lowest state found from 11 collinear starts. The list's distances and energies, per magnetic atom, are from rougher runs with fewer k-points, on the structure relaxed from parallel spins. With the two compared states relaxed and with the full k-points, the best other state lies 7.8 meV per magnetic atom higher. The atoms that count as magnetic here are half of the Y and all of the Co."]}}